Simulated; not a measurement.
{"formula": "C3H20Cl2N2O5Pt", "space_group": "P-1", "property": "orbital make-up of the electronic states", "method": {"name": "r²SCAN+rVV10, with Löwdin's projections of the states", "program": "our DFT code", "known_error": "In our tests on 61 crystals, our DFT code and VASP agreed within 0.05 eV on a centre and 1 point on a share nine times in ten, but another choice of orbitals often changes a share by 10 to 60% of itself, and typically moves a centre by 0.1 eV, or by 0.3 for an early metal's d and 0.7 for a metal's p."}, "notes": ["Our DFT code projects the states on free atoms' orbitals, made orthogonal by Löwdin's method, and our own script averages over energy, so counts and shares are approximate.", "A shell's centre is the mean energy of the middle 80% of its filled states, over all its element's atoms, and its marks are the means around their 10% and 90% points. Its count includes its share of the bonds, so a formally empty shell has one too.", "Energies are from the valence-band top, and states are counted down to −12 eV. A shell may have gaps between its marks, so its centre is a mean and needn't be a level. Weight in a distant band can pull a mark far out, and the centre too.", "The shares of the highest filled and the lowest empty state are means over any states that are degenerate with them. Those within 0.3 eV can differ, since a flatter band nearby can outweigh that state.", "The rest of the states lies in shells that aren't named, such as most elements' outer s, or in no orbital, as between the atoms. Most metals' empty p shells aren't projected on, so their neighbours' counts and shares take in part of that weight.", "These states are calculated without spin–orbit coupling, which would split Pt 5d.", "The remaining notes are on the crystal's structure and ground state.", "In a crystal of molecules, the gap in r²SCAN+rVV10 was typically 35 to 45% narrower than by G₀W₀ in our tests."], "caution": "Some of these results are doubtful; see the notes after them.", "structure": {"cell": {"a": 6.285, "b": 7.955, "c": 13.052, "alpha": 79.04, "beta": 77.01, "gamma": 73.5}, "sites": [["N", "2i", 0.1517, 0.3348, 0.1941], ["N", "2i", 0.1607, 0.2841, 0.6053], ["H", "2i", 0.0254, 0.2862, 0.1813], ["H", "2i", 0.0287, 0.1467, 0.0468], ["H", "2i", 0.055, 0.0547, 0.6811], ["H", "2i", 0.1273, 0.7949, 0.4013], ["H", "2i", 0.1332, 0.0715, 0.5402], ["H", "2i", 0.2126, 0.3951, 0.1205], ["H", "2i", 0.1608, 0.3584, 0.5303], ["H", "2i", 0.1934, 0.7028, 0.9327], ["H", "2i", 0.2312, 0.1746, 0.8954], ["H", "2i", 0.2653, 0.1219, 0.3071], ["H", "2i", 0.241, 0.4347, 0.9238], ["H", "2i", 0.3557, 0.4479, 0.3663], ["H", "2i", 0.4676, 0.4159, 0.955], ["H", "2i", 0.3818, 0.0902, 0.1715], ["H", "2i", 0.3588, 0.3848, 0.7751], ["H", "2i", 0.2137, -0.0199, 0.9298], ["H", "2i", 0.4756, 0.2292, 0.2344], ["H", "2i", 0.4061, 0.1247, 0.6928], ["H", "2i", 0.4778, 0.118, 0.5532], ["H", "2i", 0.4868, 0.3061, 0.6046], ["Pt", "2i", -0.0031, 0.4734, 0.7083], ["C", "2i", 0.047, 0.1446, 0.6071], ["C", "2i", 0.3306, 0.1842, 0.2292], ["C", "2i", 0.3982, 0.203, 0.6151], ["O", "2i", 0.1088, 0.8141, 0.8987], ["O", "2i", 0.2104, 0.4234, 0.3961], ["O", "2i", 0.2106, 0.3734, 0.8121], ["O", "2i", 0.3077, 0.4666, 0.9771], ["O", "2i", 0.2455, 0.0778, 0.9545], ["Cl", "2i", 0.2462, 0.6935, 0.1918], ["Cl", "2i", 0.235, 0.6486, 0.6154]], "relaxed_in": "r²SCAN+rVV10", "starting_structure": "a measured one from the Crystallography Open Database"}, "values": {"filled_shells": {"N 2p": {"electrons_per_atom": 3.8, "centre_eV": -5.87, "lower_mark_eV": -9.2, "upper_mark_eV": -1.9}, "H 1s": {"electrons_per_atom": 0.5, "centre_eV": -5.84, "lower_mark_eV": -10.3, "upper_mark_eV": -3.1}, "Pt 5d": {"electrons_per_atom": 7.9, "centre_eV": -3.36, "lower_mark_eV": -6.6, "upper_mark_eV": -0.5}, "C 2p": {"electrons_per_atom": 3.1, "centre_eV": -5.02, "lower_mark_eV": -7.5, "upper_mark_eV": -3.2}, "O 2p": {"electrons_per_atom": 5.0, "centre_eV": -3.51, "lower_mark_eV": -7.2, "upper_mark_eV": -0.9}, "Cl 3p": {"electrons_per_atom": 5.4, "centre_eV": -2.19, "lower_mark_eV": -4.8, "upper_mark_eV": -0.8}}, "shares_within_0.3_eV_of_the_valence_band_top_percent": {"O 2p": 63, "Pt 5d": 32, "Cl 3p": 2, "H 1s": 1, "C 2p": 1, "N 2p": 1, "the rest": 1}, "shares_within_0.3_eV_of_the_conduction_band_bottom_percent": {"Pt 5d": 41, "Cl 3p": 37, "O 2p": 7, "N 2p": 5, "H 1s": 2, "the rest": 8}, "shares_of_the_highest_filled_state_percent": {"O 2p": 63, "Pt 5d": 30, "Cl 3p": 2, "N 2p": 1, "C 2p": 1, "H 1s": 1, "the rest": 1}, "shares_of_the_lowest_empty_state_percent": {"Pt 5d": 42, "Cl 3p": 35, "O 2p": 8, "N 2p": 4, "H 1s": 2, "the rest": 9}}, "ground_state": {"method": "r²SCAN+rVV10", "program": "our DFT code", "energy_above_hull_meV_per_atom": 150, "magnetic_order": "none"}, "notes_on_the_results": {"notes": ["What a shell has below the lowest energy that is counted, as in the 2s bands of N, O and F, is left out, so its count can be short. That limit may run through a band here, so the marks and centres of H 1s may depend on it."]}, "run_times": {"this_property": ["Our DFT code, r²SCAN+rVV10 single point with density of states (66 atoms, 60 k-points, 400-point k-mesh for the density of states): 2.8 min on 16 vCPUs (AMD EPYC)."]}}